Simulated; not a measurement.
{"formula": "RbVO2(SO4)·3H2O", "space_group": "P2_1", "property": "large polarons", "method": {"name": "r²SCAN, by Fröhlich's model and Feynman's solution of it, from the band masses, the Born charges and the vibrations at Γ", "program": "dft", "known_error": "In our tests on six simple semiconductors and halides, the electrons' coupling lay within 20% of the value that follows from measurements in five (listed by Devreese, arXiv:cond-mat/0004497) and was half of it in CuCl (whose measured phonon we took from memory), and holes, edges of d or f bands and compounds of Pb, Bi or Po weren't tested."}, "notes": ["Masses are in electron masses, at the polar phonons' energy from each band edge, and α is the Fröhlich coupling. The model leaves out short-range forces, which can trap a carrier whatever its α.", "Here k is in the reciprocal vectors of the cell that is given.", "The remaining notes are on the crystal's structure and ground state.", "In a chromate or an alkali metal's vanadate, the gap in r²SCAN can be too wide, as four were by 15 to 23% in our tests."], "caution": "Some of these results are doubtful; see the notes after them.", "values": {"electron_frohlich_coupling": 10.8, "electron_polaron_binding_meV": null, "electron_polaron_mass_m_e": null, "hole_frohlich_coupling": 15.2, "hole_polaron_binding_meV": null, "hole_polaron_mass_m_e": null, "mean_longitudinal_polar_phonon_meV": 57}, "structure": {"cell": {"a": 6.217, "b": 9.854, "c": 6.709, "beta": 108.01}, "sites": [["Rb", "2a", 0.1933, -0.0026, 0.1858], ["V", "2a", 0.1196, 0.3441, 0.3781], ["H", "2a", 0.0259, 0.11, 0.6513], ["H", "2a", 0.191, 0.612, 0.2665], ["H", "2a", 0.2755, 0.5536, 0.6914], ["H", "2a", 0.3176, 0.4204, 0.8173], ["H", "2a", 0.3909, 0.688, 0.0752], ["H", "2a", 0.4663, 0.1974, 0.6925], ["S", "2a", 0.4182, 0.8482, 0.7333], ["O", "2a", 0.0427, 0.2898, 0.1408], ["O", "2a", 0.066, 0.5547, 0.2842], ["O", "2a", 0.1785, 0.2055, 0.5218], ["O", "2a", 0.1829, 0.8759, 0.589], ["O", "2a", 0.2202, 0.4607, 0.6883], ["O", "2a", 0.38, 0.7091, 0.2129], ["O", "2a", 0.4374, 0.3908, 0.3995], ["O", "2a", 0.4447, 0.7032, 0.7822], ["O", "2a", 0.4672, 0.9322, 0.9198]], "relaxed_in": "r²SCAN", "starting_structure": "a calculated one from the Materials Project"}, "ground_state": {"method": "r²SCAN", "program": "dft", "energy_above_hull_meV_per_atom": 4, "magnetic_order": "none"}, "notes_on_the_results": {"notes": ["ε∞ is 2.61 and ε₀ is 6.15, and 1/ε∞ − 1/ε₀, as a mean over directions, is 0.217. The longitudinal polar modes that screen most lie between 14 and 151 meV. One mean stands for them only roughly.", "Electrons, at the zone-boundary point k = (0.5, 0, 0): the conductivity mass is 5.3, and α uses ⟨√m⟩² = 8.2. Summed over the polar modes, α is 10.78, and with a mean phonon of 55 meV the length √(ħ/2mω) is 2.9 Å. The polaron is bound by 833 meV, and its mass is 4500. With the band's anisotropy, the coupling is taken to add to the polaron's mass as α = 15.22 would in a round band. By direction and band, the masses run from about 2.3 to 27 or more, so one mass stands for them only roughly. The polaron's binding and mass count as no value, since so strongly coupled a carrier may well trap itself and hop, which a large polaron's model doesn't describe.", "Holes, at a point near k = (0.19, 0, −0.48): the conductivity mass is 15, and α uses ⟨√m⟩² = 17. Summed over the polar modes, α is 15.22, and with a mean phonon of 57 meV the length √(ħ/2mω) is 2.0 Å. The polaron is bound by 1570 meV, and its mass is 15000. The polaron's binding and mass count as no value, since so strongly coupled a carrier may well trap itself and hop, which a large polaron's model doesn't describe."]}, "run_times": {"this_property": ["r²SCAN DFPT Γ-point phonons, permittivity and Born charges with their ground state (36 atoms, 24 k-points, further k-points of its own for the field's response): 2.6 min on 16 vCPUs (Intel Xeon).", "r²SCAN single point with band energies, 2 runs (36 atoms, 24 k-points): 43 s (bands at 105 k-points) and 45 s (bands at 197 k-points) on 16 vCPUs (Intel Xeon).", "r²SCAN single point with band energies (36 atoms, 24 k-points, bands at 1 k-point): 25 s on 4 vCPUs (Intel Xeon).", "Together these used 68 vCPU-minutes."]}}